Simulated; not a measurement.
{"formula": "TaNi14Cu", "space_group": "P4/mmm", "property": "orbital make-up of the electronic states", "method": {"name": "r²SCAN, with Löwdin's projections of the states", "program": "our DFT code", "known_error": "In our tests on 61 crystals, our DFT code and VASP agreed within 0.05 eV on a centre and 1 point on a share nine times in ten, but another choice of orbitals often changes a share by 10 to 60% of itself, and typically moves a centre by 0.1 eV, or by 0.3 for an early metal's d and 0.7 for a metal's p."}, "notes": ["Our DFT code projects the states on free atoms' orbitals, made orthogonal by Löwdin's method, and our own script averages over energy, so counts and shares are approximate.", "A shell's centre is the mean energy of the middle 80% of its filled states, over all its element's atoms, and its marks are the means around their 10% and 90% points. Its count includes its share of the bonds, so a formally empty shell has one too.", "Energies are from the Fermi level, and states are counted down to −12 eV, or −17 for Ta 5d. A shell may have gaps between its marks, so its centre is a mean and needn't be a level. Weight in a distant band can pull a mark far out, and the centre too.", "Densities of states are of both spins, and are converged to about 5%, except beside narrow peaks and in dips. Those at the Fermi level are averaged over about 0.1 eV, so beside a steep edge they take in its tail.", "The rest of the states lies in shells that aren't named, such as most elements' outer s, or in no orbital, as between the atoms. Most metals' empty p shells aren't projected on, so their neighbours' counts and shares take in part of that weight.", "These states are calculated without spin–orbit coupling, which would split Ta 5d.", "The remaining notes are on the crystal's structure and ground state.", "r²SCAN can give a metal moments that are too large, or that the real one lacks, and can choose the wrong order."], "caution": "The crystal's structure or ground state is in some doubt; see the notes after the results.", "structure": {"cell": {"a": 4.997, "c": 7.032}, "sites": [["Ta", "1a", 0, 0, 0], ["Ni", "1b", 0, 0, 0.5], ["Ni", "1d", 0.5, 0.5, 0.5], ["Ni", "2e", 0, 0.5, 0.5], ["Ni", "2f", 0, 0.5, 0], ["Ni", "8r", 0.2523, 0.2523, 0.2568], ["Cu", "1c", 0.5, 0.5, 0]], "relaxed_in": "r²SCAN", "starting_structure": "a calculated one from the Alexandria database"}, "values": {"filled_shells": {"Ta 5d": {"electrons_per_atom": 4.2, "centre_eV": -3.65, "lower_mark_eV": -5.4, "upper_mark_eV": -1.1}, "Ni 3d": {"electrons_per_atom": 8.8, "centre_eV": -2.2, "lower_mark_eV": -4.2, "upper_mark_eV": -0.7}, "Cu 3d": {"electrons_per_atom": 9.7, "centre_eV": -2.81, "lower_mark_eV": -4.3, "upper_mark_eV": -1.1}}, "states_at_the_fermi_level_per_eV_per_atom": 1.12, "mean_states_per_eV_per_atom_in_ranges_from_the_fermi_level": {"−1.5 to 0 eV": 1.86, "−0.3 to 0 eV": 1.12, "0 to 0.3 eV": 1.06, "0 to 1.5 eV": 0.62}, "shares_at_the_fermi_level_percent": {"Ni 3d": 88, "Ta 5d": 3, "Cu 3d": 2, "the rest": 8}, "states_at_the_fermi_level_per_eV_per_atom_of_its_element": {"Ta 5d": 0.48, "Ni 3d": 1.12, "Cu 3d": 0.3}}, "ground_state": {"method": "r²SCAN", "program": "our DFT code", "energy_above_hull_meV_per_atom": 54, "magnetic_order": "ferromagnetic", "kind_of_order_is_decided_in_this_method": false}, "notes_on_the_results": {"notes": ["Within 1.5 eV of the Fermi level the density of states, per eV and atom and averaged over about 0.1 eV, is highest (2.81) at −0.95 eV. Within 1.5 eV of the Fermi level it is lowest (0.40) at +0.75 eV.", "The remaining notes are on the crystal's structure and ground state.", "The magnetic order is undecided, since the lowest states are too close to rank with confidence."]}, "run_times": {"this_property": ["Our DFT code, r²SCAN single point with density of states (16 atoms, 245 k-points, 1,690-point k-mesh for the density of states, spin-polarised): 87 s on 16 vCPUs (Intel Xeon)."]}}